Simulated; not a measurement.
{"formula": "Sc2CrAgC", "space_group": "P4/mmm", "property": "orbital make-up of the electronic states", "method": {"name": "r²SCAN, with Löwdin's projections of the states", "program": "our DFT code", "known_error": "In our tests on 61 crystals, our DFT code and VASP agreed within 0.05 eV on a centre and 1 point on a share nine times in ten, but another choice of orbitals often changes a share by 10 to 60% of itself, and typically moves a centre by 0.1 eV, or by 0.3 for an early metal's d and 0.7 for a metal's p."}, "notes": ["Our DFT code projects the states on free atoms' orbitals, made orthogonal by Löwdin's method, and our own script averages over energy, so counts and shares are approximate.", "A shell's centre is the mean energy of the middle 80% of its filled states, over all its element's atoms, and its marks are the means around their 10% and 90% points. Its count includes its share of the bonds, so a formally empty shell has one too.", "Energies are from the Fermi level, and states are counted down to −12 eV, or −17 for Sc 3d, Cr 3d and C 2p. A shell may have gaps between its marks, so its centre is a mean and needn't be a level. Weight in a distant band can pull a mark far out, and the centre too.", "Densities of states are of both spins, and are converged to about 5%, except beside narrow peaks and in dips. Those at the Fermi level are averaged over about 0.1 eV, so beside a steep edge they take in its tail.", "The rest of the states lies in shells that aren't named, such as most elements' outer s, or in no orbital, as between the atoms. Most metals' empty p shells aren't projected on, so their neighbours' counts and shares take in part of that weight.", "The d shell of Sc is wide enough to take in part of the neighbours' states, so its weight in the filled states and at the Fermi level can be too high.", "The remaining notes are on the crystal's structure and ground state.", "r²SCAN puts the magnetic metals Cr, Fe and Co too low in energy beside many of their compounds, so one that has been made can seem unstable, most of all where that element is among its competing phases.", "r²SCAN can give a metal moments that are too large, or that the real one lacks, and can choose the wrong order."], "structure": {"cell": {"a": 4.606, "c": 3.867}, "sites": [["Sc", "2e", 0, 0.5, 0.5], ["Cr", "1a", 0, 0, 0], ["Ag", "1c", 0.5, 0.5, 0], ["C", "1b", 0, 0, 0.5]], "relaxed_in": "r²SCAN", "starting_structure": "a calculated one from the Alexandria database"}, "values": {"filled_shells": {"Sc 3d": {"electrons_per_atom": 1.8, "centre_eV": -1.97, "lower_mark_eV": -5.8, "upper_mark_eV": -0.3}, "Cr 3d": {"electrons_per_atom": 4.9, "centre_eV": -2.11, "lower_mark_eV": -4.6, "upper_mark_eV": -0.6}, "Ag 4d": {"electrons_per_atom": 9.7, "centre_eV": -4.92, "lower_mark_eV": -5.2, "upper_mark_eV": -4.4}, "C 2p": {"electrons_per_atom": 3.5, "centre_eV": -3.18, "lower_mark_eV": -4.9, "upper_mark_eV": -1.5}}, "states_at_the_fermi_level_per_eV_per_atom": 0.38, "mean_states_per_eV_per_atom_in_ranges_from_the_fermi_level": {"−1.5 to 0 eV": 0.64, "−0.3 to 0 eV": 0.65, "0 to 0.3 eV": 0.28, "0 to 1.5 eV": 0.67}, "shares_at_the_fermi_level_percent": {"Sc 3d": 47, "Cr 3d": 20, "C 2p": 4, "Ag 4d": 3, "the rest": 25}, "states_at_the_fermi_level_per_eV_per_atom_of_its_element": {"Sc 3d": 0.45, "Cr 3d": 0.39, "Ag 4d": 0.052, "C 2p": 0.082}}, "ground_state": {"method": "r²SCAN", "program": "our DFT code", "energy_above_hull_meV_per_atom": 58, "magnetic_order": "ferromagnetic"}, "notes_on_the_results": {"notes": ["Within 1.5 eV of the Fermi level the density of states, per eV and atom and averaged over about 0.1 eV, is highest (1.12) at +1.35 eV. Within 1.5 eV of the Fermi level it is lowest (0.23) at +0.25 eV."]}, "run_times": {"this_property": ["Our DFT code, r²SCAN single point with density of states (5 atoms, 576 k-points, 3,332-point k-mesh for the density of states, spin-polarised): 17 s on 16 vCPUs (AMD EPYC)."]}}